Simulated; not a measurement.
{"formula": "C11H14O4", "space_group": "P2_1", "property": "spin–orbit splittings at the band edges", "method": {"name": "r²SCAN with spin–orbit coupling", "program": "dft", "known_error": "In our tests on 11 semiconductors with no atom heavier than tellurium, r²SCAN's split-off energies were typically 5% under the measured ones (in Carrier and Wei, arXiv:cond-mat/0403409), while its gaps are usually too narrow, and its spin splittings have had only one test against measurement (Sakano et al., arXiv:1205.3005)."}, "notes": ["The bands, and so the gap, were made self-consistent with spin–orbit coupling, with no atom moved.", "Coordinates of k are in the reciprocal axes of the conventional cell.", "The remaining notes are on the crystal's structure and ground state.", "In a crystal of molecules, the gap in r²SCAN+rVV10 was typically 35 to 45% narrower than by G₀W₀ in our tests."], "values": {"r²SCAN_gap_without_the_coupling_eV": 4.49, "r²SCAN_gap_with_the_coupling_eV": 4.49, "valence_top_at": "zone-boundary point k = (0, 0, 0.5)", "conduction_bottom_at": "zone-boundary point k = (0.5, 0, 0)", "valence_spin_splitting_meV": 0, "valence_spin_splitting_coefficient_α_eV_Å": "under 0.05", "conduction_spin_splitting_meV": 0, "conduction_spin_splitting_coefficient_α_eV_Å": "under 0.05"}, "structure": {"cell": {"a": 6.65, "b": 6.616, "c": 10.851, "beta": 99.56}, "sites": [["C", "2a", 0.0271, 0, 0.1777], ["C", "2a", 0.101, 0.1534, 0.0919], ["C", "2a", 0.1076, 0.5698, 0.3565], ["C", "2a", 0.1134, 0.6876, 0.4633], ["C", "2a", 0.2636, 0.4536, 0.1719], ["C", "2a", 0.2673, 0.5777, 0.2882], ["C", "2a", 0.2793, 0.813, 0.5031], ["C", "2a", 0.3268, 0.1352, 0.0827], ["C", "2a", 0.4225, 0.2841, 0.184], ["C", "2a", 0.4327, 0.7056, 0.3277], ["C", "2a", 0.4394, 0.8214, 0.4351], ["H", "2a", -0.022, 0.4737, 0.3237], ["H", "2a", -0.0126, 0.6813, 0.5153], ["H", "2a", 0.0107, 0.1377, -0.0012], ["H", "2a", 0.0645, 0.8484, 0.1488], ["H", "2a", 0.1027, 0.0221, 0.2743], ["H", "2a", 0.254, 0.4083, 0.8803], ["H", "2a", 0.2855, 0.9037, 0.5868], ["H", "2a", 0.2939, 0.5536, 0.0955], ["H", "2a", 0.2921, 0.746, 0.8297], ["H", "2a", 0.3626, 0.0772, 0.9113], ["H", "2a", 0.3838, -0.019, 0.1005], ["H", "2a", 0.4298, 0.2095, 0.2752], ["H", "2a", 0.4309, 0.4189, 0.5345], ["H", "2a", 0.4426, 0.2148, 0.7251], ["O", "2a", 0.072, 0.3555, 0.1365], ["O", "2a", 0.1875, 0.5152, 0.825], ["O", "2a", 0.3658, 0.1997, 0.9637], ["O", "2a", 0.3855, 0.8624, 0.8289]], "relaxed_in": "r²SCAN+rVV10", "starting_structure": "a measured one from the Crystallography Open Database"}, "ground_state": {"method": "r²SCAN+rVV10", "program": "dft", "energy_above_hull_meV_per_atom": 192, "magnetic_order": "none"}, "notes_on_the_results": {"notes": ["Without the coupling, neither edge is a threefold level that lies clear of the other bands, so no split-off energy is given.", "Spins at the valence edge: the band's two branches lie within 1 meV of each other. Near the zone-boundary point k = (0, 0, 0.5) they have no splitting that is linear in k, or one with a coefficient under 0.05 eV Å.", "Spins at the conduction edge: the band's two branches lie within 1 meV of each other. Near the zone-boundary point k = (0.5, 0, 0) they have no splitting that is linear in k, or one with a coefficient under 0.05 eV Å.", "The remaining notes are on the crystal's structure and ground state.", "Its volume ends 5% smaller than in the measured structure from which it began. The calculation leaves out thermal and zero-point expansion."]}, "run_times": {"this_property": ["r²SCAN single point, 2 runs (58 atoms): 13 s (90 k-points) and 14 s (24 k-points) on 16 vCPUs.", "r²SCAN single point with band energies, 3 runs (58 atoms, 24 k-points): from 7 s (bands at 10 k-points) to 28 s (bands at 77 k-points) on 16 vCPUs (AMD EPYC), summing to 49 s.", "r²SCAN+SOC single point with band energies (58 atoms, 24 k-points, with a search for the band edges over many further k-points): 82 s on 16 vCPUs (AMD EPYC).", "Together these used 42 vCPU-minutes."]}}